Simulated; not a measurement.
{"formula": "Sr3Ge2As4", "space_group": "C2/c", "property": "relaxed structure and formation energy", "method": {"name": "r²SCAN+rVV10", "program": "dft"}, "notes": ["A learned potential took the relaxation's first steps, and DFT finished it. No distortion of lower symmetry was looked for, except any that an order of spins or orbitals brings, so the crystal may be unstable against one.", "The hull is built from a list of measured and predicted phases of these elements, in the same method. Most of those were relaxed by a learned potential and then loosely by DFT, which in a few left the potential's cell as it was.", "A label such as Sr1 counts that element's sites, in the structure's order."], "caution": "Some of these results are doubtful; see the notes after them.", "values": {"formation_energy_eV_per_atom": -0.956, "energy_above_hull_meV_per_atom": 11, "cohesive_energy_eV_per_atom": 3.87, "band_gap_eV": 0.9, "gap_is_direct": true, "least_direct_gap_eV": 0.9, "density_g_per_cm3": 4.74, "volume_Å3_per_atom": 27.56, "magnetic_order": "none", "dimensions_of_bonding": 3, "is_polar": false, "nearest_neighbours_Å": {"Ge–As": 2.39, "Sr–As": 3.13}, "neighbours": {"Sr1": "6 As (2 at 3.13, 2 at 3.15 and 2 at 3.19 Å) [SrAs₆ octahedron, angles 83 to 97°]", "Sr2": "6 As (2 at 3.15, 2 at 3.18 and 2 at 3.32 Å) [SrAs₆ octahedron, angles 85 to 96°]", "Sr3": "6 As (2 at 3.13, 2 at 3.19 and 2 at 3.29 Å) [SrAs₆ octahedron, angles 81 to 101°]", "Ge": "3 As (1 at 2.39, 1 at 2.48 and 1 at 2.49 Å) and 1 Ge at 2.45 Å [GeAs₃, with angles of 100, 115 and 118°]", "As1": "2 Ge at 2.48 and 2.49 Å (80° apart) and 4 Sr (2 at 3.19, 1 at 3.29 and 1 at 3.32 Å)", "As2": "1 Ge at 2.39 Å and 5 Sr (2 at 3.13, 2 at 3.15 and 1 at 3.18 Å)"}, "shortest_distances_of_other_pairs_Å": {"Sr–Ge": 3.6}, "lowest_mixture_of_other_formulas": [{"formula": "Sr4GeAs4", "space_group": "P-43n", "share_of_atoms": 0.625, "formation_energy_eV_per_atom": -1.195, "structure_is_from": "the Materials Project"}, {"formula": "SrAs3", "space_group": "C2/m", "share_of_atoms": 0.222, "formation_energy_eV_per_atom": -0.746, "structure_is_from": "the Materials Project"}, {"formula": "Ge", "share_of_atoms": 0.153}], "energy_above_that_mixture_meV_per_atom": -44}, "measured": ["Measured on Sr3Ge2As4 (P21/c): volume 27.21 Å³/atom (diffraction)."], "structure": {"cell": {"a": 9.316, "b": 16.998, "c": 7.413, "beta": 122.3}, "sites": [["Sr", "4e", 0, 0.0601, 0.25], ["Sr", "4e", 0, 0.5652, 0.25], ["Sr", "4e", 0, 0.815, 0.25], ["Ge", "8f", 0.1551, 0.3231, 0.3445], ["As", "8f", 0.2459, 0.196, 0.2728], ["As", "8f", 0.2495, 0.4377, 0.2499]], "relaxed_in": "r²SCAN+rVV10", "before_relaxation": {"source": "a guess, made by putting other elements into another crystal's structure, and relaxing or resizing it with learned potentials", "space_group": "C2/c", "cell": {"a": 9.352, "b": 17.078, "c": 7.47, "beta": 122.45}, "sites": [["Sr", "4e", 0, 0.0593, 0.25], ["Sr", "4e", 0, 0.5639, 0.25], ["Sr", "4e", 0, 0.8141, 0.25], ["Ge", "8f", 0.1554, 0.3225, 0.3452], ["As", "8f", 0.2458, 0.1956, 0.274], ["As", "8f", 0.2496, 0.4368, 0.2503]]}}, "notes_on_the_results": {"notes": ["Through its 6 As, Sr1 shares edges with 9 Sr and 2 Ge, and corners with 4 Sr (Sr–As–Sr 171 to 180°) and 4 Ge. Through its 6 As, Sr2 shares edges with 9 Sr, and corners with 4 Sr (Sr–As–Sr 179 to 180°) and 8 Ge. Through its 6 As, Sr3 shares edges with 8 Sr and 2 Ge, and corners with 4 Sr (Sr–As–Sr 171 to 179°) and 6 Ge. Through its 3 As, Ge shares edges with 2 Sr and 1 Ge, and corners with 9 Sr.", "The formation energy is relative to fcc Sr (ferromagnetic in r²SCAN+rVV10, unlike the real metal; the moments lower that metal by about 8 meV per Sr atom), diamond Ge and grey As.", "The crystal lies 11 meV per atom above another structure of this formula, a measured one (COD 1528462) in space group P2_1/c. That structure has a formation energy of −0.968 eV per atom and 27.2 Å³ per atom, and is listed with 36 atoms in its primitive cell. On its own mesh of k-points, that structure's gap is 1.1 eV in r²SCAN+rVV10.", "The relaxed crystal is itself among the listed phases, one built by analogy with a form of Sr₃Si₂As₄.", "No moments survive from a start with parallel spins.", "The band gap is direct, at Γ.", "At its size, the gap in r²SCAN+rVV10 is typically 20 to 40% too narrow, by our tests, and can be under half the real one."], "on_the_method": {"known_error": "On compounds with a large volume per atom in our tests, it missed measured formation enthalpies by 0.06 eV per atom and volumes by 1.7% on average. Its competing phases and elements may have used any of our builds. Put on one zero, their energies agreed within 0.13 meV per atom in nine of ten, but about one magnetic run in fifty ended in another state."}}, "run_times": {"relaxation_and_ground_state": ["The learned potential PET-MAD, first guess at the structure, which DFT may not use (18 atoms): 11 s on 4 vCPUs (Intel Xeon).", "r²SCAN+rVV10 single point, 2 runs (18 atoms): 8 s (3×3×3 k-mesh, spin-polarised) and 15 s (90 k-points) on 16 vCPUs (AMD EPYC).", "r²SCAN+rVV10 relaxation (18 atoms, 36 k-points, 6 steps): 12 s on 16 vCPUs (AMD EPYC).", "r²SCAN+rVV10 single point with band energies, 4 runs (18 atoms, 48 k-points): from 12 s (bands at 15 k-points) to 33 s (bands at 97 k-points) on 16 vCPUs (AMD EPYC), summing to 73 s.", "Together these used 30 vCPU-minutes."]}}